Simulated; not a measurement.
{"formula": "Ca2NbPt4Ge3", "space_group": "P-4m2", "property": "optical response and colour of a metal", "method": {"name": "r²SCAN", "program": "dft", "known_error": "In our tests on 21 metals, its reflectance near 633 nm missed the measured one by 4 percentage points in the median, but by 19 to 28 in copper, TiN and AuAl₂, and in an earlier test by 38 in VN."}, "notes": ["The spectrum is that of independent particles, without local fields or spin–orbit coupling. The free electrons' damping isn't calculated, but taken as 0.1 eV. The transitions between bands are smeared by 0.1 eV, and their lifetimes, which would smooth peaks and dips, are left out.", "A reflectance is a flat surface's at normal incidence, and the colour is that of its mirror reflection in daylight. They and ε are means over polarisations. The film is free-standing and has that mean ε, and the sunlight is AM1.5G. The sphere is far smaller than the wavelength, and a value for a range is a mean over photon energy. The dip is the lowest clear local minimum from 390 to 750 nm, and its place is only rough.", "The lowest plasmon is taken as the first energy at which ε₁ rises through zero with an ε₂ under 2, or under 5 if that zero is sharp. The strongest peak of energy loss can lie far higher. Over 8 eV ε₁ often grazes zero, so the plasmon can be many eV wide, and another zero could have counted. Its energy hasn't been tested against measurement."], "values": {"unscreened_plasma_energy_of_free_electrons_eV": 2.44, "least_unscreened_plasma_energy_over_polarisations_eV": 2.16, "polarisation_of_plasmon_and_onset": "across c", "lowest_plasmon_eV": 15.27, "interband_onset_eV": null, "reflectance_percent": {"450 nm": 52, "550 nm": 47, "633 nm": 47, "650 nm": 47}, "permittivity_at_633_nm": {"ε1": 4.3, "ε2": 17}, "dip_in_reflectance": {"wavelength_nm": 530, "reflectance_percent": 46}, "interband_ε2": {"0.5 eV": 59, "0.75 eV": 31, "1 eV": 23, "1.25 eV": 18, "1.5 eV": 20, "2 eV": 17, "3 eV": 9.7, "5 eV": 9.3}, "colour_CIELAB": {"L*": 74, "a*": 2, "b*": -3, "C*": 4}, "sunlight_absorbed_by_an_opaque_piece_percent": 49, "daylight_through_a_10_nm_film_percent": 26, "width_of_hyperbolic_range_eV": 0.0, "absorption_of_a_small_sphere_in_water_um2_per_um3": {"400 to 700 nm": 15, "700 to 1350 nm": 6.5}, "mean_interband_ε2_from_800_to_2500_nm": 27}, "structure": {"cell": {"a": 4.135, "c": 11.006}, "sites": [["Ca", "2g", 0, 0.5, 0.2632], ["Nb", "1a", 0, 0, 0], ["Pt", "1c", 0.5, 0.5, 0.5], ["Pt", "1d", 0, 0, 0.5], ["Pt", "2g", 0, 0.5, 0.8585], ["Ge", "1b", 0.5, 0.5, 0], ["Ge", "2g", 0, 0.5, 0.6368]], "relaxed_in": "r²SCAN", "starting_structure": "a calculated one from the Alexandria database"}, "ground_state": {"method": "r²SCAN", "program": "dft", "energy_above_hull_meV_per_atom": 55, "magnetic_order": "none"}, "notes_on_the_results": {"notes": ["The free electrons' plasma energy is 2.44 eV (2.6 across c and 2.2 along c). The plasmon is given for light polarised across c, where the crystal conducts best. That polarisation's ε₁ first rises through zero at 1.15 eV, but with an ε₂ of 17 that is too damped to count as a plasmon. The lowest zero that is sharp, or has little loss, is the plasmon at 15.27 eV.", "For light polarised across c, the ε₂ of the transitions between bands is already over 1 at 0.3 eV, the lowest energy that is looked at, so no onset is given. A clear window, in which it stays under 1 just above the plasmon, is looked for only where the plasmon lies under 5 eV.", "At 633 nm, by axis, ε is 6.1 + 14i across c and 0.60 + 23i along c. Depending on the polarisation, it reflects 43% across c and 56% along c, a contrast of 13 points.", "The absorption of a small sphere of it in water has no strong, clear peak between 0.5 and 5 eV, but rises to 45 μm² per μm³ by 5 eV. The sphere's plasmon needs ε₁ near −3.5 and a small ε₂.", "From 2.20 eV to 3.44 eV, ε₁ is negative for one polarisation and positive for another, and that is the widest of several such stretches. But to count as hyperbolic it has to be larger in size than ε₂ in both, and no such range is 0.05 eV wide. Within that stretch it comes nearest at 3.16 eV, where ε is 3.2 + 11i across c and −2.9 + 6.4i along c."]}, "run_times": {"this_property": ["r²SCAN single point with independent-particle optics (10 atoms, 324 k-points, 162-point k-mesh for the optics, 165 bands, k·p interpolation between the k-points): 81 s on 4 vCPUs (AMD EPYC)."]}}